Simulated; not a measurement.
{"formula": "GaMo4Te4Se4", "space_group": "F-43m", "property": "vacancy", "of": {"defect": "Mo vacancy", "charge": 0}, "method": {"name": "r²SCAN supercell, relaxed in a fixed cell", "program": "dft", "known_error": "In 25 pure metals the vacancy's energy was 0.3 eV from the measured one on average and up to 1.1 eV off, and five vacancies other than O's in compounds with a gap were 0.2 to 1.1 eV too low; no alloy or metallic compound was checked, and of magnetic compounds only two oxides, whose O vacancies were 0.3 and 0.9 eV too high."}, "notes": ["It is in a ferromagnetic supercell of 65 atoms that repeats every 10.8 Å.", "In the compound the chemical potential of Mo is at most its element's, and wherever it is lower, the vacancy costs less by as much.", "Only the neutral defect was calculated, though in a crystal with a gap a charged one may cost less.", "The values leave out spin–orbit coupling.", "The remaining notes are on the crystal's structure and ground state.", "r²SCAN can choose the wrong magnetic order, or give one to a crystal that really has none."], "caution": "The crystal's structure or ground state is in some doubt; see the notes after the results.", "values": {"formation_energy_with_its_atom_put_in_its_element_eV": 2.18, "the_same_with_no_atom_moved_eV": 2.62, "element_as": "bcc Mo (space group Im-3m)", "change_of_net_moment_muB": 0.0}, "structure": {"cell": {"a": 10.74}, "sites": [["Ga", "4a", 0, 0, 0], ["Mo", "16e", 0.405, 0.405, 0.405], ["Te", "16e", 0.1372, 0.1372, 0.1372], ["Se", "16e", 0.6304, 0.6304, 0.6304]], "relaxed_in": "r²SCAN", "starting_structure": "a calculated one from the Materials Project"}, "ground_state": {"method": "r²SCAN", "program": "dft", "energy_above_hull_meV_per_atom": 0, "magnetic_order": "ferromagnetic", "kind_of_order_is_decided_in_this_method": false}, "notes_on_the_results": {"notes": ["A magnetic order or a slight distortion makes its Mo atoms unlike, and this is the cheapest that was calculated.", "Relaxing moves the nearest atoms: 3 Se by 0.11 Å inwards on average; 3 Mo by 0.05 Å outwards on average; 3 Te by 0.10 Å outwards.", "The crystal's gap in r²SCAN is 0.34 eV, and the vacancy leaves 1.0 empty states in it, about 0.2 eV above the valence band.", "The vacancy is set against the supercell relaxed without it, which lies 0.09 eV under the undistorted crystal. A learned potential (PET-OMat) gave DFT its first guesses, and found no other low minimum by pushing the atoms around this vacancy. 20 further starting structures for DFT had a new bond or two between the vacancy's anions, or one anion moved into the empty site. Those gave no clearly lower form. Also relaxed: Mo from a starting structure with bonded anions, 0.06 eV higher (its largest move is Se's 0.19 Å); another Mo from its first guess, 0.06 eV higher (its largest move is Se's 0.23 Å); Mo from a starting structure with bonded anions, 0.08 eV higher (its largest move is Se's 0.18 Å); another Mo from a starting structure with bonded anions, 0.10 eV higher; Mo from a starting structure with an anion in the empty site, 0.10 eV higher; another Mo from a starting structure with bonded anions, 0.13 eV higher; another Mo from a starting structure with bonded anions, 0.16 eV higher; another Mo from a starting structure with an anion in the empty site, 2.68 eV higher.", "The remaining notes are on the crystal's structure and ground state.", "The magnetic order is undecided, since the lowest states are too close to rank with confidence.", "A distortion to a lower symmetry strains the crystal by up to 0.9% and shifts atoms by up to 0.05 Å, which is averaged out in the structure that is given.", "In r²SCAN, a gap as narrow as this crystal's is often half the real one, or less."]}, "run_times": {"this_property": ["The learned potential PET-OMat, relaxations of a supercell with a vacancy (64 atoms, 2 defect positions): 48 s on 16 vCPUs (AMD EPYC).", "r²SCAN relaxation in a fixed cell, 24 runs (12 k-points, spin-polarised): from 3.8 min (64 atoms, 9 steps) to 21 min (64 atoms, 31 steps) on 16 vCPUs, summing to 4.0 h.", "r²SCAN single point, 55 runs (spin-polarised): from 31 s (13 atoms, 180 k-points) to 7.4 min (64 atoms, 36 k-points) on 16 vCPUs, summing to 2.2 h.", "r²SCAN single point (13 atoms, 60 k-points, spin-polarised): 40 s on 4 vCPUs (AMD EPYC).", "Together these used 100 vCPU-hours.", "Its runs, timed or not, include those on the perfect crystal, but not any shared ones behind its element's energy."]}}